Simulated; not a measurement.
{"formula": "Ba4PdTeI2", "space_group": "P2/m", "property": "electric field gradients and quadrupole couplings", "method": {"name": "r²SCAN+rVV10", "program": "dft", "known_error": "In our tests on 74 crystals, none a known magnet or with a U, 83 quadrupole couplings lay typically 10% from the measured ones, but small ones can be far off, and in four salts with nearly degenerate d orbitals Fe's Mössbauer splittings were mostly 1.6 to 3 times too large."}, "notes": ["The gradients are for atoms at rest. Vzz is the tensor's principal value of largest size. A coupling is the size of eQVzz/h, for the isotope's tabulated quadrupole moment Q (Stone, IAEA, INDC(NDS)-0833, 2021). A site's number counts its element's sites in the structure's order.", "Spin–orbit coupling is left out, which can move the gradients at and beside Te and I. In our tests it moved some heavy elements' by next to nothing, and Bi's in Bi₂Se₃ by over half.", "The gradients are those of the magnetic state, whose order, uneven filling of the orbitals or slight distortion can give a site a gradient or an asymmetry that the structure's symmetry forbids. Where it makes a site's atoms differ, the largest is given. An NQR line leaves out the hyperfine field of that order, which would split it."], "caution": "Some of these results are doubtful; see the notes after them.", "structure": {"cell": {"a": 8.557, "b": 4.707, "c": 8.711, "beta": 107.54}, "sites": [["Ba", "2m", 0.2413, 0, 0.7773], ["Ba", "2n", 0.215, 0.5, 0.2079], ["Pd", "1a", 0, 0, 0], ["Te", "1e", 0.5, 0.5, 0], ["I", "1f", 0, 0.5, 0.5], ["I", "1g", 0.5, 0, 0.5]], "relaxed_in": "r²SCAN+rVV10", "starting_structure": "a calculated one from the Alexandria database"}, "values": {"sites": {"Ba1": {"Vzz_1e21_V_per_m2": -2.79, "asymmetry": 0.71, "isotope": "137Ba", "quadrupole_coupling_size_MHz": 15.9, "highest_NQR_line_MHz": 8.61}, "Ba2": {"Vzz_1e21_V_per_m2": -2.68, "asymmetry": 0.09, "isotope": "137Ba", "quadrupole_coupling_size_MHz": 15.3, "highest_NQR_line_MHz": 7.64}, "Pd": {"Vzz_1e21_V_per_m2": null}, "Te": {"Vzz_1e21_V_per_m2": 3.12, "asymmetry": 0.52}, "I1": {"Vzz_1e21_V_per_m2": -2.26, "asymmetry": 0.86, "Vzz_axis": "towards a neighbouring Ba", "isotope": "127I", "quadrupole_coupling_size_MHz": 37.6, "highest_NQR_line_MHz": 10.2}, "I2": {"Vzz_1e21_V_per_m2": 3.19, "asymmetry": 0.68, "Vzz_axis": "at 29° to its shortest bond (to Ba)", "isotope": "127I", "quadrupole_coupling_size_MHz": 53.1, "highest_NQR_line_MHz": 14.8}}}, "ground_state": {"method": "r²SCAN+rVV10", "program": "dft", "energy_above_hull_meV_per_atom": 38, "magnetic_order": "ferromagnetic", "kind_of_order_is_decided_in_this_method": false}, "notes_on_the_results": {"notes": ["In 10²¹ V/m², Vzz comes out as −5.86 (asymmetry 0.09) at Pd. That isn't given as a value, since it's what is left of large parts that cancel, on which our codes have disagreed.", "By Löwdin's projections, I1's p orbital along the axis of Vzz holds 1.75 electrons, and the two across it 1.76 each on average; I2's p orbital along the axis of Vzz holds 1.78 electrons, and the two across it 1.79 each on average. These counts move charge from anions to cations, so they compare only between sites with like neighbours, and to about 0.03 electron. In our tests an imbalance of under 0.2 electron followed the gradient poorly.", "At Ba1, Ba2 and Te, a coarser mesh of k-points may change the gradient by up to a quarter, or by 0.04 × 10²¹ V/m² where it is small.", "Where the asymmetry is near 1, Vzz's sign and axis say little.", "The remaining notes are on the crystal's structure and ground state.", "The magnetic order is undecided, since a rougher run with opposed spins, which are slight within the atomic spheres, ended near or below parallel spins and wasn't followed up. DFT often gives a metal weak moments that the real one lacks, so this one's may not be real."]}, "run_times": {"this_property": ["r²SCAN+rVV10 single point with electric field gradients, 2 runs (8 atoms, spin-polarised): 2.3 min (560 k-points) and 8.8 min (1,152 k-points) on 16 vCPUs (Intel Xeon).", "r²SCAN+rVV10 single point (8 atoms, 294 k-points, spin-polarised): 92 s on 16 vCPUs (Intel Xeon).", "Together these used 3.4 vCPU-hours."]}}